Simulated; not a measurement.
{"formula": "NaPuTe2", "space_group": "R-3m", "property": "relaxed structure and formation energy", "method": {"name": "r²SCAN+rVV10", "program": "dft", "known_error": "On compounds of Pa to Cm in our tests, with or without rVV10, it missed over 50 measured formation enthalpies by 0.07 to 0.08 eV per atom and 147 volumes by 2.2% on average."}, "notes": ["A learned potential took the relaxation's first steps, and DFT finished it. No distortion of lower symmetry was looked for, except any that an order of spins or orbitals brings, so the crystal may be unstable against one.", "The hull is built from a list of measured and predicted phases of these elements, in the same method. Most of those were relaxed by a learned potential and then loosely by DFT, which in a few left the potential's cell as it was.", "In our tests the cohesive energies of Th to Cm missed by up to 1 eV per atom.", "The density takes Pu's mass number as 244.", "The formation energy is relative to bcc Na, distorted δ-Pu (not its usual form, antiferromagnetic in r²SCAN+rVV10, unlike the real metal) and trigonal Te.", "Our list of phases has no other structure of this formula, so none was compared.", "A partly filled 5f shell has several states in r²SCAN, and a calculation can end in one that is up to 0.1 eV per atom above the lowest, with another gap and another ranking of the magnetic orders. In our tests, r²SCAN's volumes for metals with moments on plutonium ran from 6% too small to 10% too large.", "The moments on plutonium are the spins alone, without the orbital moment, which opposes the spin and is usually as large or larger. The real moments on plutonium, and their order, may be quite different, and in many such metals they vanish. With five 5f electrons plutonium's real moment is about 1 μB at most, and with six it is zero, so a larger spin here doesn't mean a larger real moment.", "Plutonium has no stable isotope, so this crystal is radioactive.", "r²SCAN+rVV10 can give a metal moments that are too large, or that the real one lacks, and can choose the wrong order."], "caution": "Some of these results are doubtful; see the notes after them.", "values": {"formation_energy_eV_per_atom": -1.367, "energy_above_hull_meV_per_atom": 0, "cohesive_energy_eV_per_atom": 3.83, "band_gap_eV": 0.0, "states_at_fermi_level_per_eV_per_atom": 0.06, "unenhanced_sommerfeld_coefficient_mJ_per_K2_per_mol_of_atoms": 0.15, "density_g_per_cm3": 6.68, "volume_Å3_per_atom": 32.46, "magnetic_order": "ferromagnetic", "kind_of_order_is_decided_in_this_method": false, "net_moment_μB_per_formula_unit": 5.0, "formation_energy_with_spin_orbit_eV_per_atom": -1.341, "band_gap_with_spin_orbit_eV": 0.0, "states_at_fermi_level_with_spin_orbit_per_eV_per_atom": null, "dimensions_of_bonding": 3, "is_polar": false, "nearest_neighbours_Å": {"Pu–Te": 3.15, "Na–Te": 3.24}, "neighbours": {"Na": "6 Te at 3.24 Å [NaTe₆ octahedron]", "Pu": "6 Te at 3.15 Å [PuTe₆ octahedron]", "Te": "3 Pu at 3.15 Å and 3 Na at 3.24 Å"}, "lowest_mixture_of_other_formulas": [{"formula": "Pu2Te3", "space_group": "Pnma", "share_of_atoms": 0.625, "formation_energy_eV_per_atom": -1.416, "structure_is_by_analogy": true}, {"formula": "Na2Te", "space_group": "Fm-3m", "share_of_atoms": 0.375, "formation_energy_eV_per_atom": -1.104, "structure_is_from": "the Materials Project"}], "energy_above_that_mixture_meV_per_atom": -69}, "structure": {"cell": {"a": 4.522, "c": 21.994}, "sites": [["Na", "3a", 0, 0, 0], ["Pu", "3b", 0, 0, 0.5], ["Te", "6c", 0, 0, 0.2464]], "relaxed_in": "r²SCAN+rVV10", "before_relaxation": {"source": "a calculated one from the Alexandria database", "space_group": "R-3m", "cell": {"a": 4.499, "c": 22.354}, "sites": [["Na", "3a", 0, 0, 0], ["Pu", "3b", 0, 0, 0.5], ["Te", "6c", 0, 0, 0.2445]]}}, "notes_on_the_results": {"notes": ["The values with spin–orbit coupling rest on a further run, with no atom moved and the spins started along c. All the others leave it out. With Pa to Cm we haven't tested the coupling's effect on the formation energy against measurement, and it can differ much between functionals and between programs. The states vary steeply with energy near the Fermi level, so their average can be far from the density at that level itself.", "The states at the Fermi level are averaged over about 0.1 eV. Its bands overlap so little that this average may be what gives it most of them, so they and the Sommerfeld coefficient are only rough.", "Another state ties with parallel spins, which are shown by convention.", "Through its 6 Te, Na shares edges with 6 Na and 6 Pu, and corners with 6 Pu. Through its 6 Te, Pu shares edges with 6 Na and 6 Pu, and corners with 6 Na.", "The relaxed crystal is itself among the listed phases, one from Alexandria.", "The magnetic order is undecided, since the lowest states are too close to rank with confidence.", "A distortion to a lower symmetry strains the crystal by up to 1.0%, which is averaged out in the structure that is given.", "Any gap is under 0.05 eV, as the valence and conduction bands touch or nearly do. They are at most 0.04 eV apart. DFT can miss strong correlation in the 5f bands of plutonium, so the real states at the Fermi level may be quite different.", "With spin–orbit coupling any gap is at most 0.03 eV.", "Its bands, in r²SCAN+rVV10, touch or overlap only slightly, and that functional can close a real gap."]}, "run_times": {"relaxation_and_ground_state": ["The learned potential PET-OMat, first guess at the structure, which DFT may not use (4 atoms): 9 s on 4 vCPUs (AMD EPYC).", "r²SCAN+rVV10 single point, 9 runs (spin-polarised): from 21 s (4 atoms, 196 k-points, light settings) to 1.7 min (4 atoms, 360 k-points, light settings) on 4 vCPUs (Intel Xeon), summing to 9.0 min.", "r²SCAN+rVV10 single point, 12 runs (spin-polarised): from 21 s (8 atoms, 196 k-points, light settings) to 1.7 min (8 atoms, 192 k-points) on 16 vCPUs (Intel Xeon), summing to 9.6 min.", "r²SCAN+rVV10 relaxation, 5 runs (spin-polarised): from 78 s to 4.7 min (both of those: 4 atoms, 1,728 k-points, 3 steps) on 16 vCPUs (Intel Xeon), summing to 10 min.", "r²SCAN+rVV10 single point with band energies, 4 runs (4 atoms, 1,728 k-points, spin-polarised): from 51 s (bands at 17 k-points) to 2.7 min (bands at 479 k-points) on 16 vCPUs, summing to 7.6 min.", "r²SCAN+rVV10 single point with density of states (4 atoms, 1,183 k-points, spin-polarised): 1.9 min on 16 vCPUs (Intel Xeon).", "r²SCAN+rVV10+SOC single point with density of states (4 atoms, 1,183 k-points): 17 min on 16 vCPUs (Intel Xeon).", "r²SCAN+rVV10+SOC single point with band energies (4 atoms, 1,183 k-points, bands at 17 k-points): 14 min on 16 vCPUs (Intel Xeon).", "Together these used 17 vCPU-hours."]}}